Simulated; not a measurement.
{"formula": "Ti3SnO8", "space_group": "P2", "property": "piezoelectric response", "method": {"name": "r²SCAN, from the Berry phases and stresses of strained cells, the Born charges and the vibrations at Γ, at 0 K", "program": "dft", "known_error": "In our tests of r²SCAN on three crystals like wurtzite, d₃₃ was 2 to 20% from the measured one, and a soft crystal's coefficients, or those whose electrons' and atoms' parts largely cancel, can be much further off."}, "notes": ["The coefficients are the independent ones of one domain, in Voigt's notation, with x along a and y in the plane of a and b. e is for a held strain, and d for a free crystal.", "The values leave out spin–orbit coupling.", "The remaining notes are on the crystal's structure and ground state.", "The gap in r²SCAN is typically 20 to 30% too narrow, by our tests."], "structure": {"cell": {"a": 4.599, "b": 5.589, "c": 4.97, "beta": 90.49}, "sites": [["Ti", "1a", 0, 0, 0], ["Ti", "1b", 0, 0.658, 0.5], ["Ti", "1c", 0.5, 0.5131, 0], ["Sn", "1d", 0.5, 0.1578, 0.5], ["O", "2e", 0.2188, 0.9296, 0.6772], ["O", "2e", 0.2324, 0.7054, 0.175], ["O", "2e", 0.2651, 0.2091, 0.155], ["O", "2e", 0.2694, 0.4453, 0.6739]], "relaxed_in": "r²SCAN", "starting_structure": "a calculated one from the Alexandria database"}, "values": {"largest_longitudinal_e_C_per_m2": 2.04, "largest_longitudinal_d_pC_per_N": 9.7, "largest_shear_d_pC_per_N": 24.2, "size_of_hydrostatic_d_pC_per_N": 3.8, "largest_longitudinal_g_mV_m_per_N": 24.9, "largest_thickness_coupling_k2_percent": 3.3, "largest_shear_thickness_coupling_k2_percent": 8.3, "largest_clamped_film_e31f_C_per_m2": 1.97, "largest_harvesting_figure_GPa": 9.2, "e_C_per_m2": {"e14": -0.51, "e16": 1.92, "e21": 0.47, "e22": 1.12, "e23": 0.74, "e25": 0.01, "e34": -0.08, "e36": -0.59}, "d_pC_per_N": {"d14": -4.2, "d16": 22.9, "d21": -1.1, "d22": 3.7, "d23": 1.1, "d25": 0.3, "d34": -1.3, "d36": -7.2}, "elastic_constants_GPa": {"C11": 321, "C12": 170, "C13": 175, "C22": 311, "C23": 136, "C33": 375, "C44": 89.5, "C55": 124, "C66": 82.5, "C15": -3.0, "C25": -9.7, "C35": 0.7, "C46": -6.1}}, "ground_state": {"method": "r²SCAN", "program": "dft", "energy_above_hull_meV_per_atom": 23, "magnetic_order": "none"}, "notes_on_the_results": {"notes": ["The longitudinal e is largest in size along (x, y, z) = (−0.72, 0.66, 0.20), at +2.04 C/m². Of that, −0.14 comes from the electrons with the atoms held, and +2.18 from the atoms' shifts.", "A plate's most nearly longitudinal thickness vibration has a coupling k² of up to 3.3%, with the plate's normal along (x, y, z) = (−0.60, 0.79, 0.15). Along it, the static permittivity with the cell held is 37.4, and the stiffness against stretching is 330 GPa. A shear thickness vibration's k² is up to 8.3%, with the normal along (x, y, z) = (−0.97, 0.00, 0.24). Its motion is along (x, y, z) = (0.00, 1.00, 0.00), with an e of 2.06 C/m² in size and a stiffness at zero field of 85.7 GPa. The static permittivity along that normal is 62.0.", "In a film that its substrate holds in the plane, the transverse coefficient e₃₁,f, which is the charge on its faces for a stretch in the plane, is up to 1.97 C/m² in size, with the film's normal along (x, y, z) = (−0.75, 0.60, 0.26). With that normal, e₃₁,f is −1.97 C/m² for a stretch along (x, y, z) = (0.61, 0.79, −0.06), against −0.35 for one across that. Of the −1.97, +0.15 comes from the electrons with the atoms held, and −2.12 from the atoms' shifts, to which the vibration at 166 cm⁻¹ (61% Ti, 26% Sn and 13% O, by kinetic energy) gives −1.58. The harvesting figure e₃₁,f²/ε is up to 9.2 GPa, with the normal along (x, y, z) = (−0.71, 0.66, 0.25), where e₃₁,f is 1.93 C/m² in size and the film's relative permittivity is 45.9.", "In size, the largest longitudinal d is 9.7 pC/N, along (x, y, z) = (−0.76, 0.63, 0.18). The largest voltage coefficient g of a plate with electrodes on its faces, which is d over the free crystal's permittivity, both along its normal, is 24.9 mV m/N, along (x, y, z) = (−0.55, 0.82, 0.15). The largest shear coefficient of any cut is 24.2 pC/N in size, with the field along (x, y, z) = (−0.98, 0.00, 0.22), and the shear in a plane that contains the field. The hydrostatic coefficient, which is the polarisation that an equal pressure on all sides gives, is 3.8 pC/N in size. For a field along the polar axis, in whichever sense gives the larger result, the least of the three principal strain coefficients is −1.1 pC/N."]}, "run_times": {"this_property": ["r²SCAN DFPT Γ-point phonons, permittivity and Born charges with their ground state (12 atoms, 72 k-points, further k-points of its own for the field's response): 27 s on 16 vCPUs (AMD EPYC).", "r²SCAN single point with Berry-phase polarisation, 9 runs (12 atoms, 150 k-points): 26 to 49 s each on 4 vCPUs (AMD EPYC), summing to 5.6 min.", "Together these used 30 vCPU-minutes."]}}